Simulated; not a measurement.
{"formula": "Sc14HfTi", "space_group": "Amm2", "property": "magnetic ground state among collinear orders", "method": {"name": "r²SCAN", "program": "dft", "known_error": "On metals with no moment on V to Ni or in an f shell in our tests, it told rightly whether a magnet has a net moment or is an antiferromagnet in 4 of 7, gave moments to 7 of 18 that have no magnetic order, and made weak magnets' moments several times too large. Its competing phases and elements may have used any of our builds. Put on one zero, their energies agreed within 0.13 meV per atom in nine of ten, but about one magnetic run in fifty ended in another state."}, "notes": ["The moments are spins alone, and a site's is that within a sphere whose radius is about 0.4 of its atom's shortest bond.", "A label such as Sc1 counts that element's sites, in the structure's order.", "The values with spin–orbit coupling rest on a further run, with no atom moved and the spins started along c. All the others leave it out.", "r²SCAN can give a metal moments that are too large, or that the real one lacks, and can choose the wrong order."], "caution": "Some of these results are doubtful; see the notes after them.", "values": {"magnetic_order": "ferrimagnetic", "kind_of_order_is_decided_in_this_method": true, "net_moment_μB_per_formula_unit": 7.3, "magnetisation_T": 0.22, "site_moments_μB": {"Sc1": 0.51, "Sc2": 0.54, "Sc3": 0.38, "Sc4": 0.38, "Sc5": 0.46, "Sc6": 0.21, "Sc7": 0.3, "Hf": 0.04, "Ti": -0.78}, "spin_polarisation_at_fermi_level_percent": -6, "with_spin_orbit": {"sizes_of_spin_moments_μB": {"Sc": {"from": 0.21, "to": 0.54}, "Ti": 0.76}, "net_spin_moment_μB_per_formula_unit": 7.3}, "without_it_on_the_same_k_points": {"sizes_of_spin_moments_μB": {"Sc": {"from": 0.22, "to": 0.54}, "Ti": 0.77}, "net_spin_moment_μB_per_formula_unit": 7.36}, "list_of_orders": [{"order": "the ground state's order (spins opposed in all of the Sc7–Ti pairs at 3.13 Å, all of the Sc4–Ti pairs at 3.14 Å, none of the Sc3–Sc7 pairs at 3.24 Å and none of the Sc1–Sc3 pairs at 3.26 Å)", "energy_meV_per_magnetic_atom": 0}, {"order": "spins opposed in all of the Sc4–Ti pairs at 3.14 Å and none of the Sc1–Sc3 pairs at 3.26 Å (0.2 to 0.5 μB on only 2/3 of the Sc)", "energy_meV_per_magnetic_atom": 28}, {"order": "spins opposed in all of the Sc7–Ti pairs at 3.13 Å, all of the Sc3–Sc7 pairs at 3.24 Å and all of the Sc1–Sc3 pairs at 3.26 Å (0.2 to 0.5 μB on only 5/6 of the Sc and 0.9 μB on Ti)", "energy_meV_per_magnetic_atom": 31}]}, "structure": {"cell": {"a": 10.459, "b": 6.518, "c": 11.356}, "sites": [["Sc", "2a", 0, 0, 0], ["Sc", "2a", 0, 0, 0.5002], ["Sc", "4c", 0.2547, 0, 0.1648], ["Sc", "4c", 0.2579, 0, 0.6635], ["Sc", "4d", 0, 0.2495, 0.7501], ["Sc", "4e", 0.5, 0.2478, 0.251], ["Sc", "8f", 0.2599, 0.2486, 0.4185], ["Hf", "2b", 0.5, 0, 0.0018], ["Ti", "2b", 0.5, 0, 0.4994]], "relaxed_in": "r²SCAN", "starting_structure": "a calculated one from the Alexandria database"}, "ground_state": {"method": "r²SCAN", "program": "dft", "energy_above_hull_meV_per_atom": 31}, "notes_on_the_results": {"notes": ["By their coarse meshes of k-points, the list's energies can be several meV off.", "The polarisation is averaged over about 0.1 eV, and is negative since it favours the minority spin.", "Spins are parallel out to 3.27 Å, and opposed in all of the Sc2–Ti pairs at 5.23 Å and in none of the Sc1–Sc5 pairs at 5.65 Å. That leaves out the Sc atoms with smaller moments.", "This is the lowest state found from 60 collinear starts. The list's distances and energies, per magnetic atom, are from rougher runs with fewer k-points, on the structure relaxed from parallel spins. Some spins of a parallel start turned over by themselves, so there is no relaxed parallel state to compare with. One of the rougher runs did end with its spins parallel on Sc5 and Ti (0.2 μB on Sc and 0.9 μB on Ti), at +33 on the list's scale. The list leaves out further states, from +33 up. The atoms that count as magnetic here are 2/7 of the Sc and all of the Ti."]}}